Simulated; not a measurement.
{"formula": "V3Cr2Fe", "space_group": "P4/mmm", "property": "plasma frequency and Fermi velocity", "method": {"name": "r²SCAN", "program": "The DFT code and BoltzTraP2 26.3.1", "known_error": "In our tests on 28 metals, its plasma frequencies missed the measured ones by 13% in the median and were mostly too high, most of all in the magnets Fe and FeSn, at 1.7 and 2.6 times the measured."}, "notes": ["BoltzTraP2 interpolated the bands from 612 irreducible k-points. The sums over the Fermi surface are at 300 K, without spin–orbit coupling. The plasma frequency is Drude's, unscreened. All electrons are taken to have one mean free path λ, which isn't calculated. Correlations that make electrons heavier are left out.", "These are the figures of the magnetic order that is given, and can change much with that order.", "The remaining notes are on the crystal's structure and ground state.", "r²SCAN can give a metal moments that are too large, or that the real one lacks, and can choose the wrong order."], "structure": {"cell": {"a": 2.948, "c": 8.744}, "sites": [["V", "1a", 0, 0, 0], ["V", "2g", 0, 0, 0.3338], ["Cr", "2h", 0.5, 0.5, 0.1693], ["Fe", "1d", 0.5, 0.5, 0.5]], "relaxed_in": "r²SCAN", "starting_structure": "a calculated one from the Alexandria database"}, "values": {"plasma_frequency_eV": 4.58, "rms_fermi_velocity_1e5_m_per_s": 4.82, "resistivity_times_mean_free_path_1e-16_ohm_m2": 12.2, "lowest_plasma_frequency_eV": 4.3, "highest_plasma_frequency_eV": 4.72, "resistivity_times_mean_free_path_along_best_axis_1e-16_ohm_m2": 11.1, "resistivity_times_mean_free_path_along_worst_axis_1e-16_ohm_m2": 15.2, "spin_polarisation_of_current_percent": -33}, "ground_state": {"method": "r²SCAN", "program": "dft", "energy_above_hull_meV_per_atom": 0, "magnetic_order": "ferrimagnetic"}, "notes_on_the_results": {"notes": ["The plasma frequency is 4.72 eV in the ab plane and 4.30 along c, with a root mean square of 4.58.", "The resistivity times λ is 11.1 × 10⁻¹⁶ Ω m² in the ab plane and 15.2 along c, with a harmonic mean of 12.2.", "The mean plasma frequency is 2.65 eV for the majority spin and 3.74 eV for the minority spin, which add in squares. In these sums the two spins have 0.12 and 0.32 states per eV and atom, with root-mean-square velocities of 5.44 and 4.59 × 10⁵ m/s. With one relaxation time, the current's spin polarisation is 33%, in favour of the minority spin."]}, "run_times": {"this_property": ["r²SCAN single point with band energies (6 atoms, 1,152 k-points, bands at 105 k-points, spin-polarised): 25 s on 4 vCPUs (AMD EPYC).", "r²SCAN single point with band energies, 4 runs (6 atoms, 1,152 k-points, spin-polarised): from 10 s (bands at 320 k-points) to 20 s (bands at 612 k-points) on 16 vCPUs (AMD EPYC), summing to 58 s.", "BoltzTraP2, band interpolation and Boltzmann transport, 3 runs (6 atoms): from 6 s (11 bands, 105 irreducible k-points) to 9 s (12 bands, 612 irreducible k-points) on 4 vCPUs (AMD EPYC), summing to 21 s.", "Together these used 19 vCPU-minutes."]}}